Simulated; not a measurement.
{"series": "Knocking atoms off bare Ge(100), with buckled dimers (p(2×2)), then modified (added HCl: 6 in the cell, or 4.7 per nm²), along the normal", "what_changes": "the kicked atoms", "about": "These values are gathered from the members' own records, and the series may have further members that aren't given here. A pair of members is compared in the methods that have both. The methods disagree on it if two put it in opposite orders, each by more than any stated margin, and it's otherwise too close to tell if one is within that margin. Signs are counted likewise. A percentage is null where the mean size is within the margin. Agreement between methods doesn't show that they're right.", "quantities": [{"quantity": "the least kick that takes it off, in eV", "methods_and_checks": ["Molecular dynamics in r²SCAN in VASP, on few k-points, with each threshold found to within 3%. Where surfaces are compared, each has one site, chosen for its few bonds to the host, and beside a foreign atom if any is. It needn't be the easiest site. A group's atoms all get the same velocity, and the threshold for a recoil of just one of them could be quite different. A sample was searched again in other functionals. Three thresholds in r²SCAN were checked against electron-beam damage. A threshold's largest part is the energy to free an atom, which was checked by 24 elements' cohesive energies, without zero-point or spin–orbit terms. In r²SCAN those are a mean of 0.36 eV (6%) off, and the differences between elements 0.51 eV (25%), of which 94% have the right sign. The three thresholds meet the marks that were set beforehand, but those differences miss theirs, of 20%, so a comparison between elemental solids is rough."], "members": [{"member": "Cl from atom 83, with 1 bond to Ge", "r²SCAN": 4.06}, {"member": "H from atom 81, with 1 bond to Ge", "r²SCAN": 3.29, "PBEsol": 3.28, "RPBE": 3.01}]}, {"quantity": "the frozen removal energy, in eV", "methods_and_checks": ["In VASP, on few k-points. The energy to take the kicked atoms far away with every atom frozen, theirs and the slab's, as single points on the r²SCAN structure. The slab and the free atoms are each neutral, and each the lowest that a few starting spins led to. The other methods start from r²SCAN's electronic states, and only rVV10 has long-range dispersion. Nothing relaxes, so it's more than a desorption energy. It can't be measured."], "members": [{"member": "Cl from atom 83, with 1 bond to Ge", "r²SCAN": 3.69, "r²SCAN+rVV10": 3.8, "PBEsol": 3.97, "RPBE": 3.44, "HSE06": 3.7}, {"member": "H from atom 81, with 1 bond to Ge", "r²SCAN": 3.25, "r²SCAN+rVV10": 3.27, "PBEsol": 3.24, "RPBE": 3.01, "HSE06": 3.23}], "agreement": {"margin": 0.1, "all methods": {"on_each_member's_sign": {"agree": 2, "disagree": 0}, "on_each_pair's_order": {"agree": 1, "disagree": 0}}, "r²SCAN+rVV10 against r²SCAN": {"on_each_member's_sign": {"agree": 2, "disagree": 0}, "on_each_pair's_order": {"agree": 1, "disagree": 0}, "mean_difference": 0.065, "mean_absolute_difference_as_percent_of_the_mean_size": 1.9, "mean_absolute_difference_in_changes_between_members_as_percent_of_their_mean_size": 20.5}, "PBEsol against r²SCAN": {"on_each_member's_sign": {"agree": 2, "disagree": 0}, "on_each_pair's_order": {"agree": 1, "disagree": 0}, "mean_difference": 0.135, "mean_absolute_difference_as_percent_of_the_mean_size": 4.2, "mean_absolute_difference_in_changes_between_members_as_percent_of_their_mean_size": 65.9}, "RPBE against r²SCAN": {"on_each_member's_sign": {"agree": 2, "disagree": 0}, "on_each_pair's_order": {"agree": 1, "disagree": 0}, "mean_difference": -0.245, "mean_absolute_difference_as_percent_of_the_mean_size": 7.1, "mean_absolute_difference_in_changes_between_members_as_percent_of_their_mean_size": 2.3}, "HSE06 against r²SCAN": {"on_each_member's_sign": {"agree": 2, "disagree": 0}, "on_each_pair's_order": {"agree": 1, "disagree": 0}, "mean_difference": -0.005, "mean_absolute_difference_as_percent_of_the_mean_size": 0.4, "mean_absolute_difference_in_changes_between_members_as_percent_of_their_mean_size": 6.8}}}]}